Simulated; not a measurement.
{"formula": "Hf2CuZn3", "space_group": "Pmm2", "property": "Bader charges", "method": {"name": "r²SCAN, with Bader's analysis of the density", "program": "our DFT code", "known_error": "In our tests on over 100 crystals, our DFT code's and VASP's mean charges of an element differed by 0.01 e in the median, and by about 0.3 e at most, in perchlorates, where our DFT code's match a calculation with all the electrons."}, "notes": ["Sites are numbered by element in the order of the structure's list, and are given only where an element's atoms differ by 0.05 e or more.", "A Bader charge is not an oxidation state: in a salt it's usually smaller, and in an alloy it also counts how the atoms share the space.", "Our own script averages the atoms' charges, and gives any maximum of the density on a bond between two like atoms of a non-metal or metalloid to those atoms.", "Electrons between the atoms, as in an electride, count as an atom's unless the density has a maximum there.", "The values leave out spin–orbit coupling."], "values": {"mean_charges_e": {"Hf": 1.41, "Cu": -0.85, "Zn": -0.66}, "charges_of_unlike_sites_e": {"Hf1": 1.38, "Hf2": 1.44, "Zn1": -0.62, "Zn2": -0.69, "Zn3": -0.66}, "mean_basin_volumes_Å3": {"Hf": 15.2, "Cu": 16.3, "Zn": 16.7}}, "structure": {"cell": {"a": 3.088, "b": 4.252, "c": 7.375}, "sites": [["Hf", "1a", 0, 0, 0], ["Hf", "1b", 0, 0.5, 0.4806], ["Cu", "1c", 0.5, 0, 0.3247], ["Zn", "1c", 0.5, 0, 0.6562], ["Zn", "1d", 0.5, 0.5, 0.1565], ["Zn", "1d", 0.5, 0.5, 0.8219]], "relaxed_in": "r²SCAN", "starting_structure": "a calculated one from the Alexandria database"}, "ground_state": {"method": "r²SCAN", "program": "our DFT code", "energy_above_hull_meV_per_atom": 38, "magnetic_order": "none"}, "run_times": {"this_property": ["Our DFT code, r²SCAN single point with Bader charges (6 atoms, 880 k-points): 47 s on 4 vCPUs (AMD EPYC)."]}}